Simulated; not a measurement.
{"material": "amorphous SiO₂/largely crystalline HfO₂ with an oxide layer of 75% La and 25% Tc", "family": "dipole layers between amorphous silica and largely crystalline hafnia", "design": {"dopant": "La", "codopant": "Tc", "share": 25}, "added_cations_1e14_per_cm2": {"La": 5.44, "Tc": 1.81}, "method": "Learned potentials made this structure. NEP89 quenched the two films, and PET-MAD relaxed them, and then, with every mass set to 25 u, melted the middle of the stack at 5000 K, held it at 3200 K for 4.5 ps, cooled it to 1400 K in 9 ps and then to 100 K, and relaxed it. r²SCAN at 500 eV (PAW, Γ point, dipole correction) then relaxed it for up to 12 steps, towards 0.12 eV/Å. Atoms tagged 0 stayed where the potentials put them, and those tagged 2 moved as one body. The undoped stacks' and crystalline oxides' values were calculated beforehand in the DFT code, with the same PAW files. A threshold shift is the vacuum step of a blank, which is the same stack with a layer of HfO₂, less this stack's. In trials with Tc alone, no chain of bonds joined the silica to the hafnia in 8 of 11 cells. The shift of such a cell is that of two separate faces with the oxide between them, and not of a bonded gate stack.", "check_against_measurements": "This method missed its check: for six elements, differences between mean shifts were 0.32 V off, where 0.25 was allowed and predicting no change gives 0.44. That supports a large change's direction, and not its size. The other quantities are unchecked. No measured shift was compared for Tc.", "limits": "There is no silicon channel, gate metal or fixed charge, and the layer was put at the interface by hand. The potentials have no explicit long-range electrostatics. PET-MAD's energies favour large dipoles more than r²SCAN's do, so it probably exaggerates differences between layers. The slab's free faces can set its gap. The melt's height is fixed by an assumed volume for each oxide, which the added thickness mostly repeats.", "note": "This is one small glass. Its step scatters from glass to glass by 0.6 to 1.2 V, depending on the layer, so only the mean of many is a prediction. A state's shares are as the DFT code divides it among the atoms, and another division would give other shares.", "zero_of_the_shifts": "The blank only adds HfO₂ to HfO₂, which should shift nothing, yet its vacuum step lies 0.26 ± 0.05 V from that of the stack with no layer, for an unknown cause. So the zero of these shifts is unsure by about that much, and those from the blank were mostly more negative than the measured ones.", "threshold_shift_of_all_cells_V": {"mean": -0.511, "standard_error": 0.071, "cells": 113, "mean_from_the_stack_with_no_layer": -0.247}, "r2SCAN": {"vacuum_step_hafnia_less_silica_eV": -0.117, "slab_gap_eV": 1.125, "highest_filled_state_shares": {"O": 0.95, "Si": 0.0, "Hf": 0.05, "Tc": 0.0, "La": 0.0}, "lowest_empty_state_shares": {"O": 0.48, "Si": 0.0, "Hf": 0.02, "Tc": 0.48, "La": 0.02}, "threshold_shift_V": -1.172, "largest_force_left_eV_per_angstrom": 0.087, "dopants": {"La": {"effective_coordination_number": 5.32, "oxygen_bond_angstrom": 2.419, "share_of_its_oxygens_on_Si": 0.19, "share_of_its_oxygens_on_Hf": 0.62}, "Tc": {"effective_coordination_number": 4.21, "oxygen_bond_angstrom": 1.741, "share_of_its_oxygens_on_Si": 0.0, "share_of_its_oxygens_on_Hf": 0.33}}, "Si_O_Si_bridges": 46, "oxygens_on_one_Si": 4, "O_O_bonds": 0}, "structure_from_the_learned_potentials": {"cell_angstrom": [10.5, 10.5, 30.0], "elements": "O O O Si O Si Si Si Si O O O Si O O Si O O Si O Si O O Si O Si O Si O Si O O O O O Si O O Si O Si O O O O O O Si O O O O O O O Si O Si Si Si Si O Si O O O O O Si O O O O Hf O Hf Hf O O O O O O O O O Hf Hf O O O Hf O Hf O O O O Hf O Hf O O O Hf O Hf Hf O O O O Hf Hf Hf O Hf Hf O Hf O O O Hf Hf Hf O O O Hf O Hf O O O O O O O O Hf O O O O Tc O O O Tc O O O O O O La La O La La O O La La O O O", "tags": "101001111001011111000011000010001111110101010010000100011110101101010100221221221222211121211122222122112111212212211112111122121221112121111222111111111111111111111111", "positions_angstrom": [[2.79, 5.612, 10.239], [8.64, 5.703, 7.478], [2.368, 9.864, 9.002], [5.654, 4.928, 6.668], [6.681, 10.021, 8.778], [5.993, 0.944, 9.01], [10.142, 3.094, 13.445], [2.295, 6.674, 11.417], [1.713, 4.858, 9.234], [6.353, 4.644, 8.115], [8.553, 8.902, 7.36], [0.101, 10.249, 12.105], [1.719, 0.686, 8.459], [8.104, 0.746, 11.978], [7.686, 6.118, 11.753], [9.192, 10.078, 11.445], [4.592, 0.806, 9.8], [6.992, 6.001, 18.694], [2.967, 1.622, 5.89], [2.766, 3.223, 5.579], [8.082, 9.222, 8.857], [2.188, 3.916, 7.948], [7.682, 7.832, 9.666], [1.467, 2.412, 11.004], [8.873, 7.211, 5.331], [7.969, 4.474, 8.325], [9.904, 9.843, 5.319], [2.728, 4.519, 6.533], [9.434, 4.362, 12.564], [0.227, 0.651, 5.86], [0.451, 7.987, 6.7], [4.494, 1.259, 5.396], [7.206, 3.406, 11.963], [9.128, 10.024, 9.802], [8.437, 4.475, 9.882], [2.805, 8.382, 9.259], [1.172, 1.443, 9.758], [6.044, 8.186, 11.832], [8.563, 2.838, 5.937], [0.588, 2.357, 12.337], [8.208, 5.837, 5.907], [6.953, 1.866, 9.926], [2.876, 1.287, 7.484], [2.98, 1.979, 11.533], [8.455, 3.114, 7.551], [5.592, 3.574, 5.803], [1.225, 6.313, 12.494], [9.53, 8.482, 6.146], [0.432, 0.506, 7.476], [6.58, 5.996, 5.86], [1.726, 0.815, 5.198], [1.828, 7.93, 10.476], [4.114, 5.325, 6.794], [0.811, 6.047, 8.487], [7.326, 1.817, 5.522], [7.494, 7.656, 11.271], [3.599, 9.799, 14.74], [4.207, 0.938, 11.361], [4.513, 8.45, 11.424], [1.43, 6.865, 7.235], [6.995, 1.86, 11.546], [1.761, 5.754, 6.084], [8.218, 4.597, 11.5], [1.085, 3.85, 10.326], [8.563, 4.352, 5.251], [3.648, 7.305, 12.229], [5.712, 1.647, 7.635], [4.328, 8.282, 9.831], [5.797, 2.002, 6.064], [8.528, 8.664, 11.981], [2.737, 7.598, 7.865], [9.898, 2.016, 5.556], [8.267, 3.05, 22.989], [9.741, 10.049, 24.373], [1.261, 8.294, 21.093], [9.742, 3.049, 24.374], [1.903, 8.299, 23.27], [9.562, 9.843, 19.481], [0.536, 4.797, 24.741], [3.016, 6.549, 22.986], [9.206, 2.026, 14.187], [5.737, 6.551, 22.792], [8.595, 1.3, 24.802], [3.344, 4.799, 24.8], [8.265, 6.552, 22.99], [7.052, 1.238, 21.172], [5.665, 2.993, 20.645], [2.956, 1.276, 18.835], [0.536, 8.3, 24.744], [9.52, 6.478, 19.102], [5.736, 10.049, 22.792], [4.225, 0.815, 15.778], [4.19, 10.454, 17.576], [5.959, 10.011, 20.669], [0.49, 3.048, 22.785], [5.784, 1.299, 24.749], [3.018, 3.049, 22.985], [8.596, 8.301, 24.802], [4.49, 3.048, 24.376], [9.826, 1.469, 20.82], [7.154, 1.3, 23.277], [3.343, 1.3, 24.799], [9.868, 8.584, 14.448], [4.982, 2.568, 14.858], [7.155, 4.8, 23.276], [6.3, 7.768, 16.636], [0.5, 6.39, 20.63], [0.568, 10.214, 20.706], [0.487, 10.048, 22.787], [0.485, 0.232, 15.835], [0.488, 6.55, 22.787], [8.597, 4.802, 24.801], [8.21, 7.053, 17.458], [7.152, 8.3, 23.279], [1.906, 4.797, 23.27], [4.57, 1.287, 20.088], [8.304, 4.731, 19.629], [10.373, 9.846, 17.59], [9.733, 4.779, 21.037], [4.487, 10.049, 24.377], [6.873, 8.356, 21.212], [6.958, 4.733, 21.156], [1.712, 4.839, 21.138], [8.462, 1.413, 19.351], [1.904, 1.3, 23.27], [9.741, 6.55, 24.373], [0.757, 7.994, 17.223], [5.785, 4.798, 24.746], [7.006, 10.487, 18.947], [4.488, 6.548, 24.376], [5.74, 3.048, 22.792], [5.961, 9.473, 17.623], [4.471, 4.373, 20.124], [0.478, 3.852, 14.596], [3.343, 8.299, 24.798], [9.265, 1.12, 17.481], [0.536, 1.3, 24.741], [1.847, 1.313, 21.086], [1.418, 5.186, 16.775], [7.124, 2.992, 19.211], [0.565, 3.128, 20.596], [3.015, 10.049, 22.986], [8.264, 10.05, 22.989], [5.784, 8.299, 24.751], [3.911, 9.909, 11.887], [5.789, 3.907, 15.676], [5.054, 8.758, 19.353], [6.185, 0.158, 15.92], [1.536, 10.362, 18.829], [2.004, 6.717, 17.272], [1.706, 2.83, 18.925], [5.045, 4.098, 17.166], [2.805, 1.871, 16.787], [1.891, 6.523, 19.035], [9.653, 3.283, 18.95], [8.923, 5.916, 16.143], [4.425, 7.528, 15.024], [10.448, 6.264, 14.458], [3.736, 6.984, 17.269], [5.283, 6.482, 20.301], [8.513, 10.494, 14.993], [5.545, 1.423, 12.154], [5.629, 5.368, 14.748], [0.482, 2.726, 16.761], [1.294, 9.522, 13.933], [2.184, 7.223, 15.237], [7.397, 3.496, 15.94], [8.602, 9.002, 17.024]]}, "structure_after_r2SCAN": {"cell_angstrom": [10.5, 10.5, 30.0], "elements": "O O O Si O Si Si Si Si O O O Si O O Si O O Si O Si O O Si O Si O Si O Si O O O O O Si O O Si O Si O O O O O O Si O O O O O O O Si O Si Si Si Si O Si O O O O O Si O O O O Hf O Hf Hf O O O O O O O O O Hf Hf O O O Hf O Hf O O O O Hf O Hf O O O Hf O Hf Hf O O O O Hf Hf Hf O Hf Hf O Hf O O O Hf Hf Hf O O O Hf O Hf O O O O O O O O Hf O O O O Tc O O O Tc O O O O O O La La O La La O O La La O O O", "tags": "101001111001011111000011000010001111110101010010000100011110101101010100221221221222211121211122222122112111212212211112111122121221112121111222111111111111111111111111", "positions_angstrom": [[2.899, 5.593, 10.144], [8.64, 5.703, 7.478], [2.317, 9.851, 9.019], [5.654, 4.928, 6.668], [6.681, 10.021, 8.778], [6.003, 0.95, 9.014], [10.146, 3.28, 13.374], [2.45, 6.611, 11.381], [1.741, 4.871, 9.221], [6.353, 4.644, 8.115], [8.553, 8.902, 7.36], [0.109, 10.361, 12.069], [1.719, 0.686, 8.459], [8.067, 0.682, 11.964], [7.571, 6.133, 11.705], [9.22, 10.073, 11.418], [4.598, 0.818, 9.799], [7.269, 6.462, 18.567], [2.967, 1.622, 5.89], [2.766, 3.223, 5.579], [8.082, 9.222, 8.857], [2.188, 3.916, 7.948], [7.694, 7.827, 9.641], [1.48, 2.448, 11.003], [8.873, 7.211, 5.331], [7.969, 4.474, 8.325], [9.904, 9.843, 5.319], [2.728, 4.519, 6.533], [9.472, 4.528, 12.462], [0.227, 0.651, 5.86], [0.451, 7.987, 6.7], [4.494, 1.259, 5.396], [7.248, 3.412, 11.95], [9.142, 10.027, 9.779], [8.441, 4.494, 9.866], [2.824, 8.386, 9.253], [1.199, 1.486, 9.743], [6.117, 8.351, 11.788], [8.563, 2.838, 5.937], [0.619, 2.454, 12.346], [8.208, 5.837, 5.907], [6.965, 1.87, 9.928], [2.876, 1.287, 7.484], [2.98, 1.969, 11.546], [8.455, 3.114, 7.551], [5.592, 3.574, 5.803], [1.439, 6.137, 12.457], [9.53, 8.482, 6.146], [0.432, 0.506, 7.476], [6.58, 5.996, 5.86], [1.726, 0.815, 5.198], [1.906, 7.88, 10.49], [4.114, 5.325, 6.794], [0.811, 6.047, 8.487], [7.326, 1.817, 5.522], [7.517, 7.68, 11.246], [3.773, 10.196, 14.741], [4.223, 0.953, 11.36], [4.572, 8.489, 11.358], [1.43, 6.865, 7.235], [7.014, 1.865, 11.549], [1.761, 5.754, 6.084], [8.197, 4.644, 11.473], [1.115, 3.886, 10.324], [8.563, 4.352, 5.251], [3.802, 7.28, 12.131], [5.712, 1.647, 7.635], [4.372, 8.352, 9.766], [5.797, 2.002, 6.064], [8.636, 8.612, 11.941], [2.737, 7.598, 7.865], [9.898, 2.016, 5.556], [8.63, 3.578, 22.862], [10.104, 10.577, 24.247], [1.633, 8.797, 20.949], [10.106, 3.578, 24.247], [2.267, 8.827, 23.144], [9.853, 10.293, 19.436], [0.9, 5.326, 24.615], [3.38, 7.077, 22.859], [9.082, 2.278, 13.992], [6.101, 7.079, 22.665], [8.959, 1.829, 24.676], [3.708, 5.328, 24.673], [8.628, 7.081, 22.863], [7.414, 1.758, 21.047], [5.988, 3.521, 20.531], [3.262, 1.755, 18.781], [0.899, 8.828, 24.618], [9.79, 7.0, 18.98], [6.1, 10.578, 22.666], [4.471, 1.236, 15.693], [4.645, 11.078, 17.545], [6.297, 10.545, 20.533], [0.853, 3.577, 22.659], [6.148, 1.827, 24.622], [3.382, 3.578, 22.859], [8.959, 8.83, 24.676], [4.854, 3.576, 24.249], [10.204, 1.976, 20.721], [7.517, 1.829, 23.151], [3.707, 1.828, 24.672], [10.09, 8.748, 14.372], [5.113, 2.998, 14.707], [7.519, 5.328, 23.149], [6.538, 8.192, 16.475], [0.797, 6.91, 20.534], [0.904, 10.71, 20.582], [0.851, 10.576, 22.66], [0.558, 0.569, 15.655], [0.851, 7.078, 22.66], [8.96, 5.33, 24.675], [8.463, 7.478, 17.346], [7.515, 8.829, 23.152], [2.269, 5.326, 23.144], [4.904, 1.797, 20.025], [8.632, 5.238, 19.52], [10.556, 10.319, 17.529], [10.061, 5.301, 20.93], [4.851, 10.577, 24.25], [7.229, 8.897, 21.08], [7.295, 5.259, 21.034], [2.046, 5.397, 20.988], [8.777, 1.95, 19.312], [2.268, 1.828, 23.143], [10.104, 7.078, 24.247], [0.913, 8.43, 17.027], [6.148, 5.327, 24.62], [7.328, 11.057, 18.819], [4.852, 7.076, 24.25], [6.103, 3.577, 22.665], [6.371, 9.965, 17.491], [4.812, 4.894, 19.995], [0.487, 4.023, 14.522], [3.706, 8.828, 24.671], [9.611, 1.608, 17.475], [0.899, 1.828, 24.615], [2.225, 1.796, 20.917], [1.618, 5.638, 16.539], [7.45, 3.52, 19.096], [0.92, 3.653, 20.476], [3.379, 10.578, 22.86], [8.628, 10.579, 22.863], [6.147, 8.828, 24.624], [3.927, 9.914, 11.88], [5.917, 4.383, 15.461], [5.445, 9.252, 19.189], [6.421, 0.487, 15.672], [1.798, 10.861, 18.655], [2.191, 7.188, 17.056], [2.087, 3.362, 18.824], [5.139, 4.67, 16.919], [3.007, 2.234, 16.671], [2.049, 6.966, 18.793], [9.997, 3.792, 18.874], [9.122, 6.262, 16.075], [4.738, 7.991, 14.946], [10.637, 6.482, 14.366], [3.918, 7.48, 17.103], [5.637, 7.005, 20.235], [8.684, 10.702, 14.766], [5.55, 1.457, 12.15], [5.783, 5.797, 14.448], [0.784, 3.157, 16.734], [1.485, 9.847, 13.93], [2.379, 7.672, 15.088], [7.512, 3.978, 15.776], [8.73, 9.498, 16.994]]}, "run_times": ["melt and quench of 2 cells with the learned potential PET-MAD, 64 runs (168 atoms): 2,134 to 11,784 s each on 4 vCPUs (AMD EPYC, Intel Xeon).", "r²SCAN relaxation, 128 runs (168 atoms): 155 to 1,141 s each on 16 vCPUs (AMD EPYC, Intel Xeon).", "HSE06 single point, 4 runs (168 atoms): 984 to 2,833 s each on 16 vCPUs (AMD EPYC, Intel Xeon)."]}